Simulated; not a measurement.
{"formula": "TiMn", "space_group": "Pm-3m", "property": "magnetic ordering temperature, exchange couplings and magnons", "method": {"name": "r²SCAN linear response, with a classical Monte Carlo", "program": "The DFT code and UppASD 6.0.2"}, "notes": ["The spins are turned slightly, with all the electrons free to relax, and the energy is mapped on E = −Σ J e·e over pairs of unit vectors, so a positive J favours parallel spins.", "The Curie–Weiss temperature is much rougher than an ordering temperature, and can have the wrong sign where couplings compete.", "A coupling's neighbours are the number of such pairs that an atom of its first site has, on average.", "The remaining notes are on the crystal's structure and ground state.", "r²SCAN can give a metal moments that are too large, or that the real one lacks, and can choose the wrong order."], "caution": "Some of these results are doubtful; see the notes after them.", "structure": {"cell": {"a": 3.029}, "sites": [["Ti", "1a", 0, 0, 0], ["Mn", "1b", 0.5, 0.5, 0.5]], "relaxed_in": "r²SCAN", "starting_structure": "a calculated one, made by putting other elements into a structure from the Materials Project or the Crystallography Open Database and relaxing it with the learned potential PET-OMat"}, "values": {"curie_temperature_K": 814, "mean_field_temperature_K": 986, "curie_weiss_temperature_K": 985, "model_keeps_the_order": true, "magnon_bandwidth_meV": 577, "spin_wave_stiffness_meV_Å2": 1280, "exchange_stiffness_pJ_per_m": 18, "mean_spins_with_what_they_induce_μB": {"Mn": 1.39}, "chief_couplings": [{"pair": "Mn–Mn", "distance_Å": 3.03, "neighbours": 6, "J_meV": {"from": 23.5, "to": 32.4}}, {"pair": "Mn–Mn", "distance_Å": 4.28, "neighbours": 2, "J_meV": 6.0}, {"pair": "Mn–Mn", "distance_Å": 4.28, "neighbours": 8, "J_meV": 4.1}, {"pair": "Mn–Mn", "distance_Å": 4.28, "neighbours": 2, "J_meV": 1.0}, {"pair": "Mn–Mn", "distance_Å": 5.25, "neighbours": 8, "J_meV": 4.3}, {"pair": "Mn–Mn", "distance_Å": 6.06, "neighbours": 6, "J_meV": {"from": -4.2, "to": 7.3}}, {"pair": "Mn–Mn", "distance_Å": 6.77, "neighbours": 24, "J_meV": {"from": -0.8, "to": 0.4}}, {"pair": "Mn–Mn", "distance_Å": 9.09, "neighbours": 2, "J_meV": -4.6}, {"pair": "Mn–Mn", "distance_Å": 9.09, "neighbours": 2, "J_meV": -1.8}, {"pair": "Mn–Mn", "distance_Å": 9.09, "neighbours": 26, "J_meV": -0.1}]}, "ground_state": {"method": "r²SCAN", "program": "dft", "energy_above_hull_meV_per_atom": 0, "magnetic_order": "ferrimagnetic", "kind_of_order_is_decided_in_this_method": false}, "notes_on_the_results": {"notes": ["In this calculation it is a metal. The moment on Ti (0.92 μB) counts as induced, and not as a spin. Induced moments are by Hirshfeld's partitioning. The spins of some of Mn are given the atoms' own moments, by Hirshfeld's partitioning, since the DFT code's figure for the moment that turns with each is much smaller, or of the other sign. The magnons depend on that choice, and are rough.", "All of one atom's couplings add up to: Mn +255 meV. The model fades them out between 12 and 24 Å, and each sum is of the faded ones, though the chief couplings are given whole. Pairs that the crystal's symmetry relates have different couplings in this order, which no Heisenberg model on a rigid lattice would give. One cause may be that the order strains the cell, so that the pairs' lengths differ from those listed by up to 0.02 Å. The couplings are therefore averaged for all but the magnons, and then add up to: Mn +255 meV.", "In the model this order is stable against every small turn, so no spiral, canting or other order lies lower.", "The magnons are from linear spin-wave theory without anisotropy. The stiffness is for the crystal's own net moment, which is 0.68 times the sum of the model's spins. The higher magnons would be broadened by the electrons' spin flips.", "The response is on a k-mesh of 1,600 points, with a smearing of 0.1 eV.", "A metal's distant couplings converge slowly. In our test on 142 metals of up to 16 atoms, by the force theorem, a k-mesh 1.5 times as fine, with the couplings faded out by 36 Å, changed the mean-field temperature by a median 1%. It changed those stiffnesses and magnon speeds that we would give as values by a median 3%, and one in ten by over 14%, and it reversed the order's stability against small turns in 9 of the metals.", "The remaining notes are on the crystal's structure and ground state.", "The magnetic order is undecided, since the lowest states are too close to rank with confidence.", "In its magnetic order, a distortion strains the crystal by up to 0.3% and shifts atoms by up to 0.05 Å, which is averaged out in the structure that is given."]}, "run_times": {"this_property": ["r²SCAN single point (4 atoms, 294 k-points, spin-polarised, light settings): 7 s on 4 vCPUs (AMD EPYC).", "r²SCAN single point with exchange couplings (4 atoms, 1,600 k-points, spin-polarised): 14 min on 4 vCPUs (Intel Xeon).", "UppASD, classical Heisenberg Monte Carlo temperature scan with the model's ground state and spin waves (2 spins and 2,102 couplings per cell, supercells of some thousands of spins): 7.0 min on 4 vCPUs (AMD EPYC).", "Together these used 83 vCPU-minutes."]}}